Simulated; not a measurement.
{"pair": "Rb–Zr", "atomic_numbers": [37, 40], "series": ["Short-range repulsion between Rb and another atom", "Short-range repulsion between Zr and another atom"], "about": "The energy of two neutral atoms as they're pushed together, over that of the separate atoms in the same method. It sets how an ion scatters and slows in plasma etching, sputtering and implantation. Each value is that of the lowest electronic state found with the nuclei at rest. A real collision can be too fast to stay in that state, and can eject electrons, and in a solid the neighbours change the last few eV.", "method": "All-electron calculations in PySCF, spin-unrestricted, with scalar relativity (spin-free X2C), Gaussian nuclei, density fitting and no spin–orbit coupling. The basis is Dyall's uncontracted all-electron triple-zeta one, to which we added even-tempered diffuse functions, and d and f functions in its gaps. It has no counterpoise correction. Of the functionals, r²SCAN is the main one, and only ωB97M-V has a term for dispersion.", "search": "At each distance r²SCAN searched the spins and the numbers of filled σ, π, δ and φ orbitals, in the like double-zeta basis, with real orbitals and the symmetry C2v. It moved one electron at a time, tried the neighbouring distances' configurations and orbitals, and tried opposite spins on the two atoms. The other methods ranked up to twelve of its configurations within 2 eV of its lowest, in that basis. Its own lowest few and each of theirs were then run in the triple-zeta basis, where each method gives its lowest. They all start from r²SCAN's orbitals, so they can miss a state that it puts higher or lacks, as where Hartree–Fock would part the two spins further, or slide into another of the same symmetry. No solution's stability was tested, so one may be a saddle point, and too high. For each free atom, up to eight within 2 eV were run in every method. A d-block atom was also run from every high-spin filling of its s and d orbitals, and of their hybrids. Under about 100 eV, Hartree–Fock then made a like search of its own for the pair, and gives the lower of its two results. MP2 and CCSD(T) weren't run on that search's states.", "correlated_methods": "CCSD(T) is unrestricted MP2 in the triple-zeta basis, plus the difference between CCSD(T) and MP2 in the double-zeta one, without its highest empty orbitals. For the pair it's the lowest over the configurations that are lowest in r²SCAN, ωB97M-V or MP2. A run with an amplitude over 0.6 has broken down, and isn't counted, for the pair or for an atom. CCSD(T) also needs the same Hartree–Fock determinant in both bases. So under 100 eV it isn't given where a jump in the difference between their MP2 correlation energies suggests otherwise, as at about 0.2% of points. MP2 and CCSD(T) correlate the outer 31 of the 77 electrons, and are given only at distances where a gap still lies between those and the rest. In MP2 tests of four heavy pairs that freeze shallow shells, that raised the repulsion by up to 4% at 20 to 110 eV, and by up to 16% at a few eV.", "formulas": "ZBL, Kr–C and Molière aren't calculations of this pair. They're the general screened Coulomb formulas that simulators of sputtering and implantation use, with the last two on Firsov's screening length, as in SDTrimSP's manual (Mutzke et al., report IPP 2019-02).", "numerical_checks": "A sample of 89 pairs was searched again, about twice as widely. Atoms with open d shells are the hardest to search, and there is one such atom in 39 of those pairs, and two in 14. Of the sample's 1845 distances, the second search was over 0.05 eV lower at 5 (at worst by 0.08 eV, for Mg–La at 2.2 Å, or 4% of its energy of 2.11 eV), and the first at 4 (at worst by 0.12 eV, for Br–Zr at 2 Å, or 7.1% of its energy of -1.67 eV). At 24 test geometries of 12 pairs, a much finer grid, exact integrals on the same density, and dropping fewer nearly dependent functions each moved r²SCAN's repulsion by at most 0.004 eV, and at most 0.7%.", "lab_check": "This sort of pair hasn't been checked against measurements, which we have only for pairs of noble gases. Pairs of noble gases missed our check against 26 curves of 14 pairs, which were fitted to the scattering of fast beams between 1954 and 1974, and mostly come from one review (Leonas, Sov. Phys. Usp. 15, 266 (1973)). At the middles of those curves, from 0.4 to 78 eV, r²SCAN's closest approach is off by a mean 5.4% (the mark was 5%, the signed mean is +3.7% and the worst 13%), CCSD(T)'s by 5.4% and the ZBL formula's by 9.7%. In its changes between pairs, of a mean 0.61 Å, r²SCAN is off by 21% (the mark was a third), with the right sign in 219 of the 222 over 0.1 Å.", "doubts": ["CCSD(T) puts the free Zr atom's configuration that is lowest in r²SCAN 0.7 eV over another. So the two methods' curves end in unlike atoms, and r²SCAN's last few eV are less sure, as are the formulas' errors against them."], "free_atoms_in_r²SCAN": {"Rb": {"spin": 1, "highest_filled_level_eV": -2.49}, "Zr": {"spin": 4, "highest_filled_level_eV": -3.19, "spin_in_other_methods": {"LDA": 2, "ωB97M-V": 2, "Hartree–Fock": 2, "MP2": 2, "CCSD(T)": 2}}}, "energies_eV": [{"distance_Å": 0.3, "r²SCAN": 9298.7, "LDA": 9274.9, "PBE0": 9293.8, "ωB97M-V": 9299.6, "Hartree–Fock": 9315.1, "ZBL": 9345.4, "Kr–C": 9042.3, "Molière": 9516.2}, {"distance_Å": 0.35, "r²SCAN": 6200.3, "LDA": 6180.9, "PBE0": 6195.7, "ωB97M-V": 6200.8, "Hartree–Fock": 6211.8, "MP2": 6206.9, "ZBL": 6280.4, "Kr–C": 6083.0, "Molière": 6685.9}, {"distance_Å": 0.4, "r²SCAN": 4336.9, "LDA": 4321.0, "PBE0": 4333.5, "ωB97M-V": 4337.7, "Hartree–Fock": 4347.1, "MP2": 4342.8, "CCSD(T)": 4344.4, "ZBL": 4367.1, "Kr–C": 4223.8, "Molière": 4846.4}, {"distance_Å": 0.45, "r²SCAN": 3171.5, "LDA": 3157.8, "PBE0": 3169.4, "ωB97M-V": 3172.7, "Hartree–Fock": 3184.0, "MP2": 3178.9, "CCSD(T)": 3180.6, "ZBL": 3121.0, "Kr–C": 3008.6, "Molière": 3592.2}, {"distance_Å": 0.5, "r²SCAN": 2284.9, "LDA": 2274.5, "PBE0": 2283.2, "ωB97M-V": 2285.9, "Hartree–Fock": 2293.1, "MP2": 2288.1, "CCSD(T)": 2290.0, "ZBL": 2280.7, "Kr–C": 2188.8, "Molière": 2706.7}, {"distance_Å": 0.6, "r²SCAN": 1235.5, "LDA": 1227.9, "PBE0": 1234.6, "ωB97M-V": 1236.5, "Hartree–Fock": 1241.2, "MP2": 1236.8, "CCSD(T)": 1238.5, "ZBL": 1283.1, "Kr–C": 1219.1, "Molière": 1591.1}, {"distance_Å": 0.7, "r²SCAN": 732.8, "LDA": 726.7, "PBE0": 732.4, "ωB97M-V": 733.9, "Hartree–Fock": 738.4, "MP2": 733.6, "CCSD(T)": 735.2, "ZBL": 760.8, "Kr–C": 715.6, "Molière": 965.6}, {"distance_Å": 0.8, "r²SCAN": 464.4, "LDA": 459.6, "PBE0": 464.1, "ωB97M-V": 465.4, "Hartree–Fock": 470.5, "MP2": 465.2, "CCSD(T)": 466.9, "ZBL": 469.0, "Kr–C": 436.7, "Molière": 599.0}, {"distance_Å": 0.9, "r²SCAN": 304.2, "LDA": 299.8, "PBE0": 303.9, "ωB97M-V": 305.1, "Hartree–Fock": 310.6, "MP2": 304.8, "CCSD(T)": 306.5, "ZBL": 298.0, "Kr–C": 274.4, "Molière": 377.7}, {"distance_Å": 1.0, "r²SCAN": 202.6, "LDA": 198.2, "PBE0": 202.1, "ωB97M-V": 203.3, "Hartree–Fock": 208.9, "MP2": 202.5, "CCSD(T)": 204.5, "ZBL": 194.2, "Kr–C": 176.2, "Molière": 241.1}, {"distance_Å": 1.1, "r²SCAN": 136.6, "LDA": 132.6, "PBE0": 136.3, "ωB97M-V": 137.6, "Hartree–Fock": 143.6, "MP2": 136.3, "CCSD(T)": 138.1, "ZBL": 129.3, "Kr–C": 115.0, "Molière": 155.5}, {"distance_Å": 1.2, "r²SCAN": 92.89, "LDA": 89.45, "PBE0": 92.57, "ωB97M-V": 93.58, "Hartree–Fock": 98.7, "MP2": 92.73, "CCSD(T)": 94.17, "ZBL": 87.75, "Kr–C": 76.0, "Molière": 101.2}, {"distance_Å": 1.3, "r²SCAN": 63.48, "LDA": 60.47, "PBE0": 63.05, "ωB97M-V": 63.89, "Hartree–Fock": 68.45, "MP2": 63.39, "CCSD(T)": 64.59, "ZBL": 60.61, "Kr–C": 50.74, "Molière": 66.25}, {"distance_Å": 1.4, "r²SCAN": 43.67, "LDA": 40.97, "PBE0": 43.25, "ωB97M-V": 43.99, "Hartree–Fock": 48.14, "MP2": 43.55, "CCSD(T)": 44.65, "ZBL": 42.53, "Kr–C": 34.15, "Molière": 43.65}, {"distance_Å": 1.5, "r²SCAN": 30.28, "LDA": 27.85, "PBE0": 29.89, "ωB97M-V": 30.54, "Hartree–Fock": 34.34, "MP2": 30.14, "CCSD(T)": 31.14, "ZBL": 30.29, "Kr–C": 23.13, "Molière": 28.9}, {"distance_Å": 1.6, "r²SCAN": 20.84, "LDA": 18.78, "PBE0": 20.53, "ωB97M-V": 21.19, "Hartree–Fock": 24.52, "MP2": 20.86, "CCSD(T)": 21.72, "ZBL": 21.86, "Kr–C": 15.75, "Molière": 19.23}, {"distance_Å": 1.8, "r²SCAN": 9.752, "LDA": 8.109, "PBE0": 9.508, "ωB97M-V": 10.02, "Hartree–Fock": 12.67, "MP2": 9.839, "CCSD(T)": 10.43, "ZBL": 11.79, "Kr–C": 7.396, "Molière": 8.603}, {"distance_Å": 2.0, "r²SCAN": 4.451, "LDA": 3.145, "PBE0": 4.268, "ωB97M-V": 4.635, "Hartree–Fock": 6.695, "MP2": 4.612, "CCSD(T)": 4.946, "ZBL": 6.617, "Kr–C": 3.521, "Molière": 3.898}, {"distance_Å": 2.2, "r²SCAN": 1.979, "LDA": 0.93, "PBE0": 1.844, "ωB97M-V": 2.092, "Hartree–Fock": 3.721, "MP2": 2.165, "CCSD(T)": 2.317, "ZBL": 3.83, "Kr–C": 1.694, "Molière": 1.784}, {"distance_Å": 2.4, "r²SCAN": 0.819, "LDA": -0.038, "PBE0": 0.717, "ωB97M-V": 0.89, "Hartree–Fock": 2.189, "MP2": 1.0, "CCSD(T)": 1.073, "ZBL": 2.271, "Kr–C": 0.822, "Molière": 0.823}, {"distance_Å": 2.6, "r²SCAN": 0.215, "LDA": -0.517, "PBE0": 0.126, "ωB97M-V": 0.268, "Hartree–Fock": 1.349, "MP2": 0.413, "CCSD(T)": 0.427, "ZBL": 1.371, "Kr–C": 0.402, "Molière": 0.382}, {"distance_Å": 2.8, "r²SCAN": -0.15, "LDA": -0.81, "PBE0": -0.241, "ωB97M-V": -0.108, "Hartree–Fock": 0.838, "MP2": 0.079, "CCSD(T)": 0.047, "ZBL": 0.84, "Kr–C": 0.197, "Molière": 0.179}, {"distance_Å": 3.0, "r²SCAN": -0.375, "LDA": -0.986, "PBE0": -0.476, "ωB97M-V": -0.343, "Hartree–Fock": 0.512, "MP2": -0.121, "CCSD(T)": -0.185, "ZBL": 0.52, "Kr–C": 0.098, "Molière": 0.084}], "closest_approach": {"about": "The turning point of a head-on collision with that energy in the centre-of-mass frame, by interpolating each method's energies.", "values": [{"energy_eV": 1, "distance_Å": {"r²SCAN": 2.358, "LDA": 2.19, "PBE0": 2.335, "ωB97M-V": 2.375, "Hartree–Fock": 2.726, "MP2": 2.4, "CCSD(T)": 2.417, "ZBL": 2.728, "Kr–C": 2.346, "Molière": 2.349}, "formulas'_errors_in_%_of_r²SCAN's_distance": {"ZBL": 15.7, "Kr–C": -0.5, "Molière": -0.4}, "of_the_methods_but_Hartree–Fock": {"spread_in_%_of_r²SCAN's_distance": 9.6, "against_ZBL": "all stop the atoms closer together"}}, {"energy_eV": 3, "distance_Å": {"r²SCAN": 2.098, "LDA": 2.009, "PBE0": 2.086, "ωB97M-V": 2.11, "Hartree–Fock": 2.279, "MP2": 2.114, "CCSD(T)": 2.132, "ZBL": 2.292, "Kr–C": 2.044, "Molière": 2.067}, "formulas'_errors_in_%_of_r²SCAN's_distance": {"ZBL": 9.2, "Kr–C": -2.6, "Molière": -1.5}, "of_the_methods_but_Hartree–Fock": {"spread_in_%_of_r²SCAN's_distance": 5.8, "against_ZBL": "all stop the atoms closer together"}}, {"energy_eV": 10, "distance_Å": {"r²SCAN": 1.793, "LDA": 1.751, "PBE0": 1.787, "ωB97M-V": 1.801, "Hartree–Fock": 1.873, "MP2": 1.796, "CCSD(T)": 1.811, "ZBL": 1.856, "Kr–C": 1.72, "Molière": 1.762}, "formulas'_errors_in_%_of_r²SCAN's_distance": {"ZBL": 3.5, "Kr–C": -4.1, "Molière": -1.7}, "of_the_methods_but_Hartree–Fock": {"spread_in_%_of_r²SCAN's_distance": 3.4, "against_ZBL": "all stop the atoms closer together"}}, {"energy_eV": 30, "distance_Å": {"r²SCAN": 1.503, "LDA": 1.481, "PBE0": 1.499, "ωB97M-V": 1.505, "Hartree–Fock": 1.54, "MP2": 1.501, "CCSD(T)": 1.51, "ZBL": 1.503, "Kr–C": 1.433, "Molière": 1.491}, "formulas'_errors_in_%_of_r²SCAN's_distance": {"ZBL": 0.0, "Kr–C": -4.6, "Molière": -0.8}, "of_the_methods_but_Hartree–Fock": {"spread_in_%_of_r²SCAN's_distance": 2.0, "against_ZBL": "they disagree on the sign"}}, {"energy_eV": 100, "distance_Å": {"r²SCAN": 1.181, "LDA": 1.172, "PBE0": 1.18, "ωB97M-V": 1.183, "Hartree–Fock": 1.196, "MP2": 1.18, "CCSD(T)": 1.184, "ZBL": 1.166, "Kr–C": 1.133, "Molière": 1.203}, "formulas'_errors_in_%_of_r²SCAN's_distance": {"ZBL": -1.3, "Kr–C": -4.0, "Molière": 1.9}, "of_the_methods_but_Hartree–Fock": {"spread_in_%_of_r²SCAN's_distance": 1.1, "against_ZBL": "all stop the atoms farther apart"}}, {"energy_eV": 300, "distance_Å": {"r²SCAN": 0.903, "LDA": 0.9, "PBE0": 0.903, "ωB97M-V": 0.904, "Hartree–Fock": 0.909, "MP2": 0.904, "CCSD(T)": 0.905, "ZBL": 0.898, "Kr–C": 0.88, "Molière": 0.951}, "formulas'_errors_in_%_of_r²SCAN's_distance": {"ZBL": -0.5, "Kr–C": -2.5, "Molière": 5.3}, "of_the_methods_but_Hartree–Fock": {"spread_in_%_of_r²SCAN's_distance": 0.6, "against_ZBL": "all stop the atoms farther apart"}}, {"energy_eV": 1000, "distance_Å": {"r²SCAN": 0.639, "LDA": 0.637, "PBE0": 0.639, "ωB97M-V": 0.639, "Hartree–Fock": 0.64, "MP2": 0.639, "CCSD(T)": 0.639, "ZBL": 0.647, "Kr–C": 0.636, "Molière": 0.693}, "formulas'_errors_in_%_of_r²SCAN's_distance": {"ZBL": 1.2, "Kr–C": -0.4, "Molière": 8.5}, "of_the_methods_but_Hartree–Fock": {"spread_in_%_of_r²SCAN's_distance": 0.3, "against_ZBL": "all stop the atoms closer together"}}, {"energy_eV": 3000, "distance_Å": {"r²SCAN": 0.4586, "LDA": 0.4579, "PBE0": 0.4585, "ωB97M-V": 0.4587, "Hartree–Fock": 0.4592, "MP2": 0.459, "CCSD(T)": 0.459, "ZBL": 0.4561, "Kr–C": 0.4504, "Molière": 0.4815}, "formulas'_errors_in_%_of_r²SCAN's_distance": {"ZBL": -0.5, "Kr–C": -1.8, "Molière": 5.0}, "of_the_methods_but_Hartree–Fock": {"spread_in_%_of_r²SCAN's_distance": 0.2, "against_ZBL": "all stop the atoms farther apart"}}]}, "momentum_transfer_cross_section": {"about": "The classical scattering integral of 1 − cos θ over the impact area, at that energy in the centre-of-mass frame, by our own quadrature. A calculated curve counts only where it's positive, so the pair's attraction is left out. The nuclear stopping is the energy that the moving atom loses to one at rest, integrated over the impact area, and so is that area times half its loss in a head-on collision. It's for the elements' mean masses, and leaves out electronic stopping.", "values": [{"energy_eV": 100, "area_Å²": {"r²SCAN": 5.11, "LDA": 5.02, "PBE0": 5.09, "ωB97M-V": 5.12, "MP2": 5.1, "CCSD(T)": 5.14, "ZBL": 4.97, "Kr–C": 4.66, "Molière": 5.18}, "formulas'_errors_in_%_of_r²SCAN's_area": {"ZBL": -2.6, "Kr–C": -8.7, "Molière": 1.4}, "nuclear_stopping": {"Rb on Zr": {"energy_in_the_laboratory_eV": 194, "eV_Å²": {"r²SCAN": 494.0, "ZBL": 481.0}}, "Zr on Rb": {"energy_in_the_laboratory_eV": 207, "eV_Å²": {"r²SCAN": 527.0, "ZBL": 513.0}}}}, {"energy_eV": 300, "area_Å²": {"r²SCAN": 3.1, "LDA": 3.07, "PBE0": 3.1, "ωB97M-V": 3.11, "MP2": 3.1, "CCSD(T)": 3.12, "ZBL": 3.03, "Kr–C": 2.9, "Molière": 3.34}, "formulas'_errors_in_%_of_r²SCAN's_area": {"ZBL": -2.5, "Kr–C": -6.6, "Molière": 7.6}, "nuclear_stopping": {"Rb on Zr": {"energy_in_the_laboratory_eV": 581, "eV_Å²": {"r²SCAN": 901.0, "ZBL": 878.0}}, "Zr on Rb": {"energy_in_the_laboratory_eV": 620, "eV_Å²": {"r²SCAN": 962.0, "ZBL": 937.0}}}}, {"energy_eV": 1000, "area_Å²": {"r²SCAN": 1.61, "LDA": 1.6, "PBE0": 1.61, "ωB97M-V": 1.61, "MP2": 1.61, "CCSD(T)": 1.61, "ZBL": 1.63, "Kr–C": 1.57, "Molière": 1.86}, "formulas'_errors_in_%_of_r²SCAN's_area": {"ZBL": 1.1, "Kr–C": -2.2, "Molière": 15.9}, "nuclear_stopping": {"Rb on Zr": {"energy_in_the_laboratory_eV": 1937, "eV_Å²": {"r²SCAN": 1560.0, "ZBL": 1570.0}}, "Zr on Rb": {"energy_in_the_laboratory_eV": 2067, "eV_Å²": {"r²SCAN": 1660.0, "ZBL": 1680.0}}}}, {"energy_eV": 3000, "area_Å²": {"r²SCAN": 0.838, "LDA": 0.836, "PBE0": 0.838, "ωB97M-V": 0.838, "MP2": 0.839, "CCSD(T)": 0.839, "ZBL": 0.845, "Kr–C": 0.822, "Molière": 0.963}, "formulas'_errors_in_%_of_r²SCAN's_area": {"ZBL": 0.8, "Kr–C": -1.9, "Molière": 14.9}, "nuclear_stopping": {"Rb on Zr": {"energy_in_the_laboratory_eV": 5811, "eV_Å²": {"r²SCAN": 2430.0, "ZBL": 2450.0}}, "Zr on Rb": {"energy_in_the_laboratory_eV": 6202, "eV_Å²": {"r²SCAN": 2600.0, "ZBL": 2620.0}}}}]}, "electronic_states": {"about": "In r²SCAN. The screening is the energy as a share of the bare nuclei's repulsion. The spin is the excess of electrons with one spin over those with the other, or 2S. Where S² is well over S(S + 1), the determinant mixes several spin states, and its spin needn't be the true ground state's. Other methods' spins are given where their lowest configuration's differs. A dipole is positive if the second atom's end is. The next configuration's energy is over the lowest's, and is given only where one that was run lies within 1 eV. It has to differ in its numbers of σ, π, δ or φ electrons, or of doubly filled orbitals.", "values": [{"distance_Å": 0.3, "screening": 0.131, "electrons": "30 σ, 34 π, 12 δ, 1 φ", "spin": 3, "S²": 3.77, "highest_filled_level_eV": -4.16, "dipole_D": -1.15, "starts_tried": 16}, {"distance_Å": 0.35, "screening": 0.102, "electrons": "29 σ, 36 π, 12 δ", "spin": 1, "S²": 0.76, "highest_filled_level_eV": -3.87, "dipole_D": -0.6, "starts_tried": 7}, {"distance_Å": 0.4, "screening": 0.0814, "electrons": "29 σ, 36 π, 12 δ", "spin": 1, "S²": 0.76, "highest_filled_level_eV": -4.2, "dipole_D": -0.69, "starts_tried": 8}, {"distance_Å": 0.45, "screening": 0.067, "electrons": "29 σ, 36 π, 12 δ", "spin": 1, "S²": 0.75, "highest_filled_level_eV": -5.64, "dipole_D": 0.01, "starts_tried": 10}, {"distance_Å": 0.5, "screening": 0.0536, "electrons": "31 σ, 34 π, 12 δ", "spin": 3, "S²": 3.75, "highest_filled_level_eV": -4.86, "dipole_D": -0.66, "starts_tried": 12}, {"distance_Å": 0.6, "screening": 0.0348, "electrons": "31 σ, 34 π, 12 δ", "spin": 3, "S²": 3.75, "highest_filled_level_eV": -4.13, "dipole_D": -0.84, "spin_in_other_methods": {"LDA": 1}, "next_configuration_eV": 0.3, "starts_tried": 15}, {"distance_Å": 0.7, "screening": 0.0241, "electrons": "31 σ, 34 π, 12 δ", "spin": 3, "S²": 3.76, "highest_filled_level_eV": -3.96, "dipole_D": -0.98, "spin_in_other_methods": {"LDA": 1, "MP2": 1, "CCSD(T)": 1}, "next_configuration_eV": 0.18, "starts_tried": 14}, {"distance_Å": 0.8, "screening": 0.0174, "electrons": "31 σ, 34 π, 12 δ", "spin": 3, "S²": 3.76, "highest_filled_level_eV": -4.11, "dipole_D": -0.95, "next_configuration_eV": 0.6, "starts_tried": 12}, {"distance_Å": 0.9, "screening": 0.0128, "electrons": "31 σ, 34 π, 12 δ", "spin": 3, "S²": 3.76, "highest_filled_level_eV": -4.21, "dipole_D": -0.65, "next_configuration_eV": 0.69, "starts_tried": 14}, {"distance_Å": 1.0, "screening": 0.00951, "electrons": "31 σ, 34 π, 12 δ", "spin": 3, "S²": 3.76, "highest_filled_level_eV": -4.09, "dipole_D": -0.25, "spin_in_other_methods": {"LDA": 1, "MP2": 1, "CCSD(T)": 1}, "next_configuration_eV": 0.12, "starts_tried": 20}, {"distance_Å": 1.1, "screening": 0.00705, "electrons": "33 σ, 32 π, 12 δ", "spin": 1, "S²": 0.76, "highest_filled_level_eV": -4.19, "dipole_D": -0.86, "spin_in_other_methods": {"Hartree–Fock": 3}, "next_configuration_eV": 0.44, "starts_tried": 18}, {"distance_Å": 1.2, "screening": 0.00523, "electrons": "34 σ, 32 π, 11 δ", "spin": 1, "S²": 0.75, "highest_filled_level_eV": -3.77, "dipole_D": -0.52, "spin_in_other_methods": {"Hartree–Fock": 5}, "next_configuration_eV": 0.41, "starts_tried": 21}, {"distance_Å": 1.3, "screening": 0.00387, "electrons": "34 σ, 33 π, 10 δ", "spin": 3, "S²": 3.76, "highest_filled_level_eV": -3.52, "dipole_D": -0.2, "next_configuration_eV": 0.18, "starts_tried": 23}, {"distance_Å": 1.4, "screening": 0.00287, "electrons": "34 σ, 33 π, 10 δ", "spin": 3, "S²": 3.76, "highest_filled_level_eV": -3.36, "dipole_D": -0.26, "next_configuration_eV": 0.31, "starts_tried": 22}, {"distance_Å": 1.5, "screening": 0.00213, "electrons": "34 σ, 34 π, 9 δ", "spin": 3, "S²": 3.99, "highest_filled_level_eV": -3.29, "dipole_D": -0.46, "next_configuration_eV": 0.0, "starts_tried": 22}, {"distance_Å": 1.6, "screening": 0.00156, "electrons": "34 σ, 34 π, 9 δ", "spin": 3, "S²": 3.87, "highest_filled_level_eV": -3.22, "dipole_D": -0.85, "next_configuration_eV": 0.27, "starts_tried": 22}, {"distance_Å": 1.8, "screening": 0.000824, "electrons": "34 σ, 34 π, 9 δ", "spin": 3, "S²": 3.78, "highest_filled_level_eV": -3.14, "dipole_D": -1.78, "next_configuration_eV": 0.35, "starts_tried": 22}, {"distance_Å": 2.0, "screening": 0.000418, "electrons": "34 σ, 34 π, 9 δ", "spin": 3, "S²": 3.79, "highest_filled_level_eV": -2.99, "dipole_D": -2.83, "next_configuration_eV": 0.31, "starts_tried": 22}, {"distance_Å": 2.2, "screening": 0.000204, "electrons": "34 σ, 34 π, 9 δ", "spin": 3, "S²": 3.79, "highest_filled_level_eV": -2.94, "dipole_D": -3.95, "next_configuration_eV": 0.28, "starts_tried": 24}, {"distance_Å": 2.4, "screening": 9.22e-05, "electrons": "34 σ, 34 π, 9 δ", "spin": 3, "S²": 3.8, "highest_filled_level_eV": -2.89, "dipole_D": -4.91, "next_configuration_eV": 0.24, "starts_tried": 24}, {"distance_Å": 2.6, "screening": 2.62e-05, "electrons": "34 σ, 34 π, 9 δ", "spin": 3, "S²": 3.81, "highest_filled_level_eV": -2.87, "dipole_D": -5.58, "next_configuration_eV": 0.18, "starts_tried": 22}, {"distance_Å": 2.8, "screening": -1.97e-05, "electrons": "34 σ, 34 π, 9 δ", "spin": 3, "S²": 3.82, "highest_filled_level_eV": -2.85, "dipole_D": -5.97, "next_configuration_eV": 0.22, "starts_tried": 20}, {"distance_Å": 3.0, "screening": -5.28e-05, "electrons": "34 σ, 34 π, 9 δ", "spin": 3, "S²": 3.83, "highest_filled_level_eV": -2.75, "dipole_D": -6.14, "next_configuration_eV": 0.21, "starts_tried": 23}]}, "convergence_with_the_basis": [{"distance_Å": 0.45, "r²SCAN_eV": {"double_zeta": 3192.3, "triple_zeta": 3171.5, "quadruple_zeta": 3168.6}, "triple_over_quadruple_in_%": 0.1}, {"distance_Å": 0.9, "r²SCAN_eV": {"double_zeta": 305.2, "triple_zeta": 304.2, "quadruple_zeta": 303.1}, "triple_over_quadruple_in_%": 0.4}, {"distance_Å": 1.5, "r²SCAN_eV": {"double_zeta": 30.45, "triple_zeta": 30.28, "quadruple_zeta": 30.13}, "triple_over_quadruple_in_%": 0.5}, {"distance_Å": 2.0, "r²SCAN_eV": {"double_zeta": 4.437, "triple_zeta": 4.451, "quadruple_zeta": 4.417}, "triple_over_quadruple_in_%": 0.8}], "against_VASP": {"about": "How close VASP's PAW files can come. These are other runs than those above: r²SCAN without spin and with Fermi smearing of 0.3 eV, for the pair and its atoms, so that both codes treat spin and occupations alike. The values are free energies. VASP had its PBE-made files, a cubic box of 11 Å and the stated cutoff. Its error is against PySCF with all electrons, and includes those of its frozen cores, its overlapping spheres, its cutoff and its box, and that of PySCF's basis. The box's reached 3.5% in tests with Cs, at 3 eV. VASP's error is given as a percentage only where the all-electron repulsion is over 3 eV. A null is a run that didn't converge or finish, as VASP's may not where its spheres overlap far.", "values": [{"distance_Å": 1.0, "all_electrons_eV": 201.8, "VASP_eV": {"Rb_pv and Zr_sv at 400 eV": 144.6, "Rb_sv and Zr_sv at 400 eV": 94.54, "Rb_sv_GW and Zr_sv_GW at 900 eV": 198.1}, "error_in_%": {"Rb_pv and Zr_sv at 400 eV": -28.3, "Rb_sv and Zr_sv at 400 eV": -53.1, "Rb_sv_GW and Zr_sv_GW at 900 eV": -1.8}}, {"distance_Å": 1.1, "all_electrons_eV": 136.0, "VASP_eV": {"Rb_pv and Zr_sv at 400 eV": 105.6, "Rb_sv and Zr_sv at 400 eV": 74.57, "Rb_sv_GW and Zr_sv_GW at 900 eV": 139.0}, "error_in_%": {"Rb_pv and Zr_sv at 400 eV": -22.3, "Rb_sv and Zr_sv at 400 eV": -45.2, "Rb_sv_GW and Zr_sv_GW at 900 eV": 2.2}}, {"distance_Å": 1.2, "all_electrons_eV": 92.17, "VASP_eV": {"Rb_pv and Zr_sv at 400 eV": 82.19, "Rb_sv and Zr_sv at 400 eV": 75.86, "Rb_sv_GW and Zr_sv_GW at 900 eV": 96.0}, "error_in_%": {"Rb_pv and Zr_sv at 400 eV": -10.8, "Rb_sv and Zr_sv at 400 eV": -17.7, "Rb_sv_GW and Zr_sv_GW at 900 eV": 4.2}}, {"distance_Å": 1.3, "all_electrons_eV": 62.75, "VASP_eV": {"Rb_pv and Zr_sv at 400 eV": 65.15, "Rb_sv and Zr_sv at 400 eV": 65.49, "Rb_sv_GW and Zr_sv_GW at 900 eV": 65.67}, "error_in_%": {"Rb_pv and Zr_sv at 400 eV": 3.8, "Rb_sv and Zr_sv at 400 eV": 4.4, "Rb_sv_GW and Zr_sv_GW at 900 eV": 4.7}}, {"distance_Å": 1.4, "all_electrons_eV": 43.08, "VASP_eV": {"Rb_pv and Zr_sv at 400 eV": 50.62, "Rb_sv and Zr_sv at 400 eV": 47.7, "Rb_sv_GW and Zr_sv_GW at 900 eV": 44.74}, "error_in_%": {"Rb_pv and Zr_sv at 400 eV": 17.5, "Rb_sv and Zr_sv at 400 eV": 10.7, "Rb_sv_GW and Zr_sv_GW at 900 eV": 3.9}}, {"distance_Å": 1.5, "all_electrons_eV": 29.7, "VASP_eV": {"Rb_pv and Zr_sv at 400 eV": 38.01, "Rb_sv and Zr_sv at 400 eV": 33.11, "Rb_sv_GW and Zr_sv_GW at 900 eV": 30.38}, "error_in_%": {"Rb_pv and Zr_sv at 400 eV": 28.0, "Rb_sv and Zr_sv at 400 eV": 11.5, "Rb_sv_GW and Zr_sv_GW at 900 eV": 2.3}}, {"distance_Å": 1.6, "all_electrons_eV": 20.47, "VASP_eV": {"Rb_pv and Zr_sv at 400 eV": 27.48, "Rb_sv and Zr_sv at 400 eV": 22.55, "Rb_sv_GW and Zr_sv_GW at 900 eV": 20.65}, "error_in_%": {"Rb_pv and Zr_sv at 400 eV": 34.2, "Rb_sv and Zr_sv at 400 eV": 10.1, "Rb_sv_GW and Zr_sv_GW at 900 eV": 0.9}}, {"distance_Å": 1.8, "all_electrons_eV": 9.626, "VASP_eV": {"Rb_pv and Zr_sv at 400 eV": 13.39, "Rb_sv and Zr_sv at 400 eV": 10.29, "Rb_sv_GW and Zr_sv_GW at 900 eV": 9.64}, "error_in_%": {"Rb_pv and Zr_sv at 400 eV": 39.1, "Rb_sv and Zr_sv at 400 eV": 6.9, "Rb_sv_GW and Zr_sv_GW at 900 eV": 0.2}}, {"distance_Å": 2.0, "all_electrons_eV": 4.406, "VASP_eV": {"Rb_pv and Zr_sv at 400 eV": 6.18, "Rb_sv and Zr_sv at 400 eV": 4.68, "Rb_sv_GW and Zr_sv_GW at 900 eV": 4.456}, "error_in_%": {"Rb_pv and Zr_sv at 400 eV": 40.3, "Rb_sv and Zr_sv at 400 eV": 6.2, "Rb_sv_GW and Zr_sv_GW at 900 eV": 1.1}}, {"distance_Å": 2.2, "all_electrons_eV": 1.939, "VASP_eV": {"Rb_pv and Zr_sv at 400 eV": 2.728, "Rb_sv and Zr_sv at 400 eV": 2.085, "Rb_sv_GW and Zr_sv_GW at 900 eV": 1.997}}]}, "notes_on_the_results": {"doubts": ["CCSD(T) gave no result at 0.35 Å, as it or its Hartree–Fock run didn't converge, or its frozen orbitals had no gap above them in the smaller basis."]}, "run_times": ["a free atom's levels in PySCF, in r²SCAN and then Hartree–Fock, to choose its frozen core, 2 runs (1 atoms): 5 to 7 s each on 16 vCPUs (AMD EPYC).", "all-electron runs of a free atom in PySCF: a search of its configurations in r²SCAN, and then LDA, PBE0, ωB97M-V, Hartree–Fock, MP2 and CCSD(T), 2 runs (1 atoms): 39 to 171 s each on 16 vCPUs (AMD EPYC, Intel Xeon).", "all-electron runs of the pair at each distance in PySCF: a search of its configurations in r²SCAN, and then LDA, PBE0, ωB97M-V, Hartree–Fock, MP2 and CCSD(T) (2 atoms): 7,080 s on 32 vCPUs (AMD EPYC).", "a search of the pair's configurations, in all-electron Hartree–Fock in PySCF (2 atoms): 6,299 s on 16 vCPUs (AMD EPYC).", "all-electron runs of a free atom in PySCF, from each high-spin filling of its s and d orbitals: r²SCAN, LDA, PBE0, ωB97M-V, Hartree–Fock, MP2 and CCSD(T) (1 atoms): 260 s on 16 vCPUs (AMD EPYC).", "all-electron r²SCAN single points without spin in PySCF, of the pair and its atoms (2 atoms): 138 s on 16 vCPUs (AMD EPYC)."]}